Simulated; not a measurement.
{"formula": "HgCr2S4", "space_group": "Fd-3m", "property": "relaxed structure and ground state", "method": {"name": "r²SCAN0", "program": "dft", "in_general": "The crystal is relaxed with density functional theory in a plane-wave PAW code, using r²SCAN0, a hybrid of r²SCAN with a quarter of exact exchange, with spin. DFT starts from a learned potential's guess (PET-MAD or PET-OMat) where that lies near the starting structure, and from the starting structure too where the guess goes far. A few collinear magnetic orders are tried wherever a moment survives, and the relaxation keeps the starting symmetry unless such an order lowers it. All this is at 0 K, for perfectly ordered crystals, without zero-point energy, spin–orbit coupling, a Hubbard U or long-range dispersion forces. Here r²SCAN relaxes each crystal first and searches its magnetic orders. r²SCAN0 then relaxes it again on a coarser k-mesh, and its energy is corrected to the usual mesh by the change that r²SCAN shows between the two. In HSE06, where we tested it, that leaves an error of about 2 meV per atom in an insulator, and up to 20 in a metal. Where both functionals give a crystal no moments and a gap of over 0.15 eV, and r²SCAN shows that the coarser mesh displaces its structure, that is corrected in the same way."}, "caution": "Some of these results are doubtful; see the notes after them.", "values": {"volume_Å3_per_atom": 19.37, "density_g_per_cm3": 5.3, "formation_energy_eV_per_atom": -0.982, "band_gap_eV": 1.95, "least_direct_gap_eV": 2.11, "magnetic_order": "ferromagnetic", "net_spin_moment_μB_per_formula_unit": 6.0, "largest_atomic_spin_moment_μB": 2.89}, "structure": {"origin_choice": 2, "cell": {"a": 10.275}, "sites": [["Hg", "8a", 0.125, 0.125, 0.125], ["Cr", "16d", 0.5, 0.5, 0.5], ["S", "32e", 0.2653, 0.2653, 0.2653]], "relaxed_in": "r²SCAN0", "starting_structure": "a calculated one from the Materials Project", "before_relaxation": {"space_group": "Fd-3m", "origin_choice": 2, "cell": {"a": 10.3}, "sites": [["Hg", "8a", 0.125, 0.125, 0.125], ["Cr", "16d", 0.5, 0.5, 0.5], ["S", "32e", 0.2659, 0.2659, 0.2659]]}}, "notes_on_the_results": {"notes": ["Relaxed HgCr₂S₄: space group Fd-3m, 14 atoms in the primitive cell, 19.37 Å³ per atom, 5.30 g/cm³", "Neighbours: Hg has 4 S at 2.50 Å [HgS₄ tetrahedron]. Cr has 6 S at 2.42 Å [CrS₆ octahedron, angles 82 to 98°]. S has 3 Cr at 2.42 Å and 1 Hg at 2.50 Å. The shortest Cr–Cr distance is 3.63 Å.", "Formation energy: −0.982 eV per atom, from bcc Hg (space group Im-3m; r²SCAN0 puts this form 18 meV per atom lower than α-Hg), antiferromagnetic bcc Cr (space group Im-3m) and orthorhombic S₈ (space group Fddd).", "Magnetism: ferromagnetic, with a net moment of 6.00 μB per formula unit (μ₀M = 0.516 T). The moments within atomic spheres, whose radii are about 0.4 of each atom's shortest bond and so grow with it, are Cr 2.89, S −0.09 μB. r²SCAN searched the magnetic orders from six collinear starts, and its best with opposed spins was then relaxed in r²SCAN0 too. In r²SCAN0 that lies 14.3 meV per Cr above parallel spins. In r²SCAN itself, the best order with opposed spins lies 12.2 meV per Cr above parallel spins.", "r²SCAN had relaxed the crystal to 19.49 Å³ per atom.", "In our tests HSE06 gave gaps of over 1 eV to several magnetic chalcogenides of V to Ni that may really be metals. So this one's gap may be false too, and its energy and structure are less sure than usual.", "Band gap (r²SCAN0): 1.95 eV, from the top of the valence bands at Γ in the majority spin to the bottom of the conduction bands at Γ in the other. The least direct gap within one spin is 2.11 eV, at Γ. On this structure r²SCAN's gap is 0.43 eV, from a point near k = (0.22, 0.22, 0) to Γ, and its least direct gap within one spin is 0.51 eV. Here k is in the reciprocal axes of the conventional cell."], "on_the_method": {"caveats": ["In our tests HSE06 gave gaps of over 1 eV to several magnetic chalcogenides of V to Ni that may really be metals. So this one's gap may be false too, and its energy and structure are less sure than usual."]}}, "run_times": {"this_calculation": ["r²SCAN single point, 13 runs: from 4 s (14 atoms, 4×4×4 k-mesh, light settings) to 88 s (28 atoms, 108 k-points, spin-polarised) on 4 vCPUs, summing to 5.1 min.", "r²SCAN single point (28 atoms, 108 k-points, spin-polarised): 13 s on 16 vCPUs (AMD EPYC).", "r²SCAN relaxation, 2 runs (spin-polarised): 15 s (14 atoms, 4×4×4 k-mesh, 5 steps) and 29 s (28 atoms, 25 k-points, 4 steps) on 4 vCPUs.", "r²SCAN0 single point, 2 runs (14 atoms, spin-polarised): 38 s (3×3×3 k-mesh) and 69 s (4×4×4 k-mesh) on 16 vCPUs.", "r²SCAN0 single point (28 atoms, 32 k-points, spin-polarised): 1.7 min on 32 vCPUs (AMD EPYC).", "PBEsol+U single point, 2 runs (spin-polarised): 5 s (14 atoms, 2×2×2 k-mesh) and 8 s (28 atoms, 4 k-points) on 4 vCPUs (AMD EPYC).", "r²SCAN0 single point (14 atoms, 4×4×4 k-mesh, spin-polarised): 70 s on 16 vCPUs (AMD EPYC).", "r²SCAN0 single point (28 atoms, 32 k-points, spin-polarised): 4.0 min on 32 vCPUs (AMD EPYC).", "r²SCAN0 relaxation (14 atoms, 4×4×4 k-mesh, spin-polarised, 5 steps): 3.4 min on 16 vCPUs (Intel Xeon).", "r²SCAN0 relaxation (28 atoms, 32 k-points, spin-polarised, 4 steps): 2.6 min on 32 vCPUs (AMD EPYC).", "r²SCAN single point with band energies (14 atoms, 5×5×5 k-mesh, bands at 33 k-points, spin-polarised): 10 s on 16 vCPUs (AMD EPYC).", "r²SCAN single point with band energies (14 atoms, 5×5×5 k-mesh, bands at 11 k-points, spin-polarised): 11 s on 4 vCPUs (Intel Xeon).", "r²SCAN0 single point with band energies (14 atoms, 3×3×3 k-mesh, bands at 1 k-point, spin-polarised): 51 s on 16 vCPUs (Intel Xeon).", "Together these used 6.8 vCPU-hours."]}}